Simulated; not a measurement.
{"title": "Br• taking H from (*Si)(*SiH)₂SiH, on Si(110), with one H on each top Si atom", "sort": "abstraction by a radical", "process": "chemical etching, by neutral molecules or atoms in a vacuum, with no ions, light or solvent", "equation": "(*Si)(*SiH)₂SiH + Br(g) → (*Si)(*SiH)₂Si• + HBr(g)", "notation": "A star marks an atom that is bound to the rest of the solid, a dot a dangling bond, and (g) one molecule or atom in the gas.", "surface": "Si(110), with one H on each top Si atom.", "molecules": ["Br, bromine atom"], "series": [{"series": "A radical takes an atom from the surface (the surface: Si(110), with one H on each top Si atom; the site: 1; the bond: to H; the atom's end groups: H; the atom's bonds to the solid: 3)", "what_changes": "the etchant", "here": "Br"}, {"series": "A radical takes an atom from the surface (the etchant: Br; the atom's end groups: H; the atom's bonds to the solid: 3; the kind of bond: an end group's)", "what_changes": "the surface and its site", "here": "Si(110), with one H on each top Si atom; site 1; (*Si)(*SiH)₂SiH; bond to H"}], "method": {"slab": "The slab was cut from the bulk crystal, with 5 atomic layers and an H-capped back. The lowest layer and its H are held. For this record DFT relaxed all but the 24 held atoms of the slab's 84 (Si₆₀H₂₄), in a periodic cell of 11.53 by 10.87 Å at 90° (1.25 nm²) that is 25 Å high. The cell's sides and the held atoms' places were set beforehand, with our DFT code, another plane-wave PAW code.", "dft": "Plane-wave PAW DFT in VASP 6.6.1, with a cutoff of 500 eV, a 2×2 mesh of k-points shifted from Γ by 0.5 and 0.5 of a step, Gaussian smearing of 0.01 eV and a dipole correction. Each gas is one molecule in a box, at the same cutoff. The PAW datasets are VASP's Br_GW, H_GW and Si, whose projectors are applied in real space on slabs. Structures were converged on r²SCAN+rVV10's own forces, to 0.03 eV/Å unless a doubt says otherwise, by our optimiser, in which a learned potential only chooses the next point. Each energy is then a single point from a fresh start, with its total moment held at a whole number. Where a closed shell on a slab had orbitals that polarise easily, or a narrow gap, a start with opposed moments was tried too, and a triplet if that won, if the gap was narrow or, in r²SCAN+rVV10, if one atom had filled and empty levels close together. A molecule with a small gap was tried at other total moments. Other methods began from r²SCAN+rVV10's moments, and on a slab kept an open shell's total. The lowest state is given, and that search can miss a lower one. The values in HSE06-D3(BJ), rev-vdW-DF2 and RPBE are such single points on r²SCAN+rVV10's structures, and not those methods' own minima or saddles. RPBE has no dispersion term, so can put a state that dispersion binds, as it does a large adsorbed molecule, far too high. Short launches in RPBE start each run, seed its spins, and print the charges of r²SCAN+rVV10's orbitals, which they then hold still. Their energies and forces, of which VASP can warn, aren't used. HSE06's exact exchange is on VASP's coarser grid (PRECFOCK = Fast), which by an estimate puts about 1% of such cases off by 0.02 to 0.05 eV, or over 10% of a small value.", "search": "Paths were searched with the potential PET-MAD (PET-MAD-S 1.6, learned from r²SCAN without spin), with D3(BJ) added. From 1 choice of reacting atoms it relaxed 123 poses with the bonds half made, tried to climb from 5 of them to saddles, and drove the bonds from 10 other starts, and found 13 paths, repeats included. 3 of the lowest paths were then tried in DFT. The record gives one that runs downhill from the gas if there is one, and otherwise the lowest, preferring those without side reactions. A lower path, or another reaction altogether, may exist. Any barrier between the gas and the path's start wasn't searched for in DFT. Beside those counts, a second search from 21 new starts, with another learned potential, offered DFT no further path. The lowest product was also sought by a second search, from new starts.", "clusters": "A value “on a cluster” is the slab's in HSE06-D3(BJ), plus the named method's less HSE06-D3(BJ)'s on H10BrSi4, which is cut from each structure around the reacting atoms, with H on its 7 cut bonds. A gas is its own cluster. Those runs are PySCF's, all-electron and scalar-relativistic (X2C), with density fitting and no counterpoise correction. The functionals are in x2c-TZVPPall with added diffuse functions, and the VV10 and rVV10 terms are evaluated on densities that were converged without them. CCSD(T) is on restricted Hartree–Fock orbitals in x2c-TZVPPall, with a frozen core, and without the empty natural orbitals that MP2 and HSE06 hardly fill. MP2 adds those orbitals and the step to x2c-QZVPPall with diffuse functions, without extrapolating. Whatever the cluster leaves out, such as most of a molecule's binding by dispersion, stays the hybrid's. As a test of the cut, the change from r²SCAN+rVV10 to HSE06-D3(BJ) in the reaction energy differs by 0.07 eV between cluster and slab, or 13% of that value. In six steps of deposition, ωB97M-V's values on a cluster lay a mean 0.07 eV (6%) from its values on the whole slab in our DFT code, mostly binding more, and 0.19 eV (25%) for one adsorption.", "zero_point_terms": "They are harmonic, from the vibrations of 8 atoms at and around the reacting bonds, with all the others held. DFT's are from central differences of 0.03 Å, which soften the turning of an X–H, so that a free H₂'s or HF's reads up to about 200i cm⁻¹. "}, "known_errors": ["For five abstractions of H from silanes and germane by H or Br atoms in the gas, whose measured activation energies are 0.03 to 0.22 eV, r²SCAN+rVV10 and HSE06-D3(BJ) gave no barrier, and CCSD(T) on r²SCAN+rVV10's paths was 67% too low, so all missed our mark. These checks, and any counts of repeated searches, are from calculations in our DFT code, another code. The quickest 26 of 28 steps that were searched afresh in both codes had the same sort of outcome, though in one a search found only a part of the path. Their r²SCAN+rVV10 barriers and other energies differed by a mean 0.018 eV (under 2%), and by at most 0.05 eV but for two reaction energies (0.13 and 0.28 eV), whose searches probably found different products. The other 2 weren't compared.", "In a random 44 steps with a whole barrier, a harder search from another seed moved that by a mean 0.04 eV (3%), and lowered no highest saddle by over 0.05 eV, but in two it found only a barrier 0.3 or 0.5 eV (5 or 48%) higher. Of eight with a partial or stray path, it lowered one by 1.05 eV (75% of those barriers' mean). Of 11 with no barrier, it gave a saddle in one. ", "Energies are electronic ones, extrapolated to no smearing, with no zero-point, thermal or entropy terms and no spin–orbit coupling. They hold for this slab and coverage, and the slab's size wasn't varied for this case."], "doubts": ["Semilocal DFT spreads an unpaired electron too widely, which usually lowers a radical's barriers, and can remove them.", "Spin–orbit coupling is left out. It lowers a free halogen atom more than a bound one, so energies from the gas are too low, slightly for Cl and most for I."], "reacting_bonds": {"mechanism_searched": "The radical takes H from Si, and leaves with it.", "site_and_mechanism": "directly", "bonds_to_form": ["Br85–H73"], "bonds_to_break": ["Si49–H73"]}, "outcome": "No barrier was found along this path. DFT followed it downhill to the reacted state. It starts 0.28 eV below the reactants apart, with the gas's nearest atom 3.4 Å from one of the surface's. The step's largest rise is from the path's end to the products apart.", "values": [{"quantity": "barrier from the path's start to its end", "definition": "No saddle was found, in r²SCAN+rVV10. The other methods didn't test that.", "eV": {"r²SCAN+rVV10": 0.0}}, {"quantity": "largest rise", "definition": "Each method's own largest rise from one state to a later one, between the reactants and the products, among the states that it calculated. In r²SCAN+rVV10 it's from the path's end to the products apart.", "eV": {"r²SCAN+rVV10": 0.31, "CCSD(T) on a cluster": 0.13, "HSE06-D3(BJ)": 0.32, "rev-vdW-DF2": 0.36, "RPBE": 0.04, "ωB97M-V on a cluster": 0.16}, "agreement": "The slab's 3 methods with dispersion span 0.05 eV, or 16% of r²SCAN+rVV10's value.", "zero_point_term_to_add_eV": {"r²SCAN+rVV10": 0.02}}, {"quantity": "reaction energy", "definition": "The energy of the products apart less that of the reactants apart. It's negative where the step releases energy. The surface after was relaxed from this path's end, and may not be in its lowest form.", "eV": {"r²SCAN+rVV10": -0.52, "CCSD(T) on a cluster": -0.39, "HSE06-D3(BJ)": -0.52, "rev-vdW-DF2": -0.52, "RPBE": -0.54, "ωB97M-V on a cluster": -0.32}, "agreement": "The slab's 3 methods with dispersion agree on the sign, and span 0.00 eV, or 0% of r²SCAN+rVV10's value. RPBE, without dispersion, has the same sign as r²SCAN+rVV10.", "zero_point_term_to_add_eV": {"r²SCAN+rVV10": -0.05}}, {"quantity": "reaction energy before anything leaves", "definition": "The energy of the path's end less that of the reactants apart.", "eV": {"r²SCAN+rVV10": -0.83, "CCSD(T) on a cluster": -0.52, "HSE06-D3(BJ)": -0.85, "rev-vdW-DF2": -0.89, "RPBE": -0.58, "ωB97M-V on a cluster": -0.48}, "agreement": "The slab's 3 methods with dispersion agree on the sign, and span 0.06 eV, or 7% of r²SCAN+rVV10's value. RPBE, without dispersion, has the same sign as r²SCAN+rVV10.", "zero_point_term_to_add_eV": {"r²SCAN+rVV10": -0.07}}, {"quantity": "desorption energy of what leaves", "definition": "The energy of the products apart less that of the path's end. It includes the surface's relaxation afterwards, and no barrier to it was searched for.", "eV": {"r²SCAN+rVV10": 0.31, "CCSD(T) on a cluster": 0.13, "HSE06-D3(BJ)": 0.32, "rev-vdW-DF2": 0.36, "RPBE": 0.04, "ωB97M-V on a cluster": 0.16}, "agreement": "The slab's 3 methods with dispersion agree on the sign, and span 0.05 eV, or 16% of r²SCAN+rVV10's value. RPBE, without dispersion, has the same sign as r²SCAN+rVV10.", "zero_point_term_to_add_eV": {"r²SCAN+rVV10": 0.02}}], "notes": ["A separate search over sites and conformers found no product of this equation alone that lies more than 0.05 eV below this path's."], "states": {"about": "All of these are r²SCAN+rVV10's, unless a key names another method. An atom's number is its place in the cell, and a bonded neighbour is any atom within about 1.3 times the sum of the covalent radii, which at a saddle can be a mere contact. Energies count from the surface before the step, with any arriving gas far away. Stiff vibrations are the harmonic ones above 1300 cm⁻¹, of the atoms around the reacting bonds alone. An atom's moment is that within its Voronoi cell. A slab's gap and edges are those of the whole thin slab at its k-points, surface states and underside included, so they aren't the material's own. Those points omit Γ, so they can overstate even the slab's gap, and serve only to compare states. Where a molecule has no bound empty level, its LUMO is a state of its box. The dipole is the whole cell's, and is positive where its positive end is on top. Bader's charges are left out where their basins were doubtful, and on a slab with covalent bonds between like atoms, where their signs can mislead. Hirshfeld's are on another scale, and are usually several times smaller. ", "in_order": [{"state": "the surface before the step", "is": "a minimum", "lengths_Å": {"Si49–H73": 1.49}, "stiff_vibrations_per_cm": [2145, 2145, 2150], "bonded_neighbours_Å": {"Si49": "H73 1.49, Si56 2.34, Si58 2.34, Si46 2.35", "H73": "Si49 1.49"}, "hirshfeld_charges_e": {"Si49": 0.07, "H73": -0.07}, "gap_eV": {"r²SCAN+rVV10": 2.07, "HSE06-D3(BJ)": 2.51}, "band_edges_from_the_vacuum_eV": {"r²SCAN+rVV10": {"highest_filled": -5.31, "lowest_empty": -3.23}, "HSE06-D3(BJ)": {"highest_filled": -5.54, "lowest_empty": -3.03}}, "dipole_e_Å": 0.0}, {"state": "the arriving gas", "is": "an atom of Br", "bonded_neighbours_Å": {"Br85": "none"}, "hirshfeld_charges_e": {"Br85": 0.0}, "moments_muB": {"molecule": 1.0, "Br85": 1.0}}, {"state": "the path's start", "is": "no minimum, but the point from which DFT's free relaxation began, as the potential's search placed it", "energy_eV": -0.28, "lengths_Å": {"Br85–H73": 3.35, "Si49–H73": 1.49}}, {"state": "the path's end", "is": "a minimum", "energy_eV": -0.83, "lengths_Å": {"Br85–H73": 1.55, "Si49–H73": 1.92}, "stiff_vibrations_per_cm": [2158, 2160], "bonded_neighbours_Å": {"Si49": "Si58 2.33, Si56 2.33, Si46 2.33", "H73": "Br85 1.55", "Br85": "H73 1.55"}, "hirshfeld_charges_e": {"Si49": 0.05, "H73": -0.01, "Br85": -0.11}, "moments_muB": {"cell": 1.0, "Si49": 0.33, "Br85": 0.22, "H73": 0.18}, "gap_eV": {"r²SCAN+rVV10": 0.88, "HSE06-D3(BJ)": 1.28}, "dipole_e_Å": -0.32}, {"state": "the surface after the step", "is": "a minimum", "stiff_vibrations_per_cm": [2150, 2152], "bonded_neighbours_Å": {"Si49": "Si56 2.33, Si58 2.33, Si46 2.33"}, "hirshfeld_charges_e": {"Si49": 0.02}, "moments_muB": {"cell": 1.0, "Si49": 0.65}, "gap_eV": {"r²SCAN+rVV10": 1.21, "HSE06-D3(BJ)": 1.57}, "band_edges_from_the_vacuum_eV": {"r²SCAN+rVV10": {"highest_filled": -5.07, "lowest_empty": -3.86}, "HSE06-D3(BJ)": {"highest_filled": -5.28, "lowest_empty": -3.71}}, "dipole_e_Å": -0.01}, {"state": "the leaving gas", "is": "a molecule of HBr", "lengths_Å": {"Br85–H73": 1.42}, "stiff_vibrations_per_cm": [2649], "bonded_neighbours_Å": {"H73": "Br85 1.42", "Br85": "H73 1.42"}, "hirshfeld_charges_e": {"H73": 0.09, "Br85": -0.09}, "homo_lumo_gap_eV": {"r²SCAN+rVV10": 6.78, "HSE06-D3(BJ)": 7.31}}]}, "structures": {"about": "Positions in Å of the reacting groups and the atoms that hold them, with the vacuum along +z. The minima and saddles are r²SCAN+rVV10's. The slab is periodic in its plane, so two bonded atoms may be printed a cell apart.", "the path's start": "Si46 5.77 2.72 12.96; Si49 5.76 4.07 14.88; Si56 3.84 5.42 14.88; Si58 7.68 5.42 14.88; H73 5.76 3.20 16.09; Br85 5.79 2.26 19.31", "the path's end": "Si46 5.77 2.70 12.95; Si49 5.77 4.15 14.77; Si56 3.83 5.44 14.87; Si58 7.70 5.44 14.87; H73 5.77 3.24 16.46; Br85 5.77 2.73 17.92"}, "run_times": ["search for the step's paths with the learned potential PET-MAD and D3(BJ) (85 atoms): 1,425 s on 16 vCPUs (AMD EPYC).", "starts for a second search with the learned potential PET-MAD and D3(BJ) (85 atoms): 139 s on 8 vCPUs (AMD EPYC).", "searches for saddles and their ends with a learned potential, and not DFT (85 atoms): 12 s on one shared H100.", "search for the lowest product with the learned potential PET-MAD and D3(BJ) (85 atoms): 81 s on 16 vCPUs (AMD EPYC).", "first guesses at the step's saddles with the learned potential PET-MAD and D3(BJ) (85 atoms): 177 s on 16 vCPUs (AMD EPYC).", "relaxations with a learned potential, and not DFT (83 atoms): 5 s on one shared H100.", "checks of the proposed structures with the learned potential PET-MAD and D3(BJ) (85 atoms): 23 s on 8 vCPUs (AMD EPYC).", "single points of a molecule or a capped cluster in HSE06-D3(BJ), ωB97M-V, r²SCAN+rVV10, in a triple-zeta basis, in PySCF, 5 runs (1 to 15 atoms): 14 to 288 s each on 8 vCPUs (AMD EPYC, Intel Xeon).", "CCSD(T) of a molecule or a capped cluster in a triple-zeta basis, with MP2 in a quadruple-zeta one, in PySCF, 3 runs (1 to 14 atoms): 9 to 57 s each on 8 vCPUs (AMD EPYC, Intel Xeon).", "CCSD(T) of a molecule or a capped cluster in a triple-zeta basis, with MP2 in a quadruple-zeta one, in PySCF, 2 runs (13 to 15 atoms): 194 to 755 s each on 16 vCPUs (AMD EPYC)."]}